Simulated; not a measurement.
{"formula": "CuHg2GaS4", "space_group": "I-4", "property": "point defect", "of": {"defect": "Hg vacancy", "site": ["Hg", "2c", 0, 0.5, 0.25]}, "method": {"name": "r²SCAN supercell at one k-point, searched from several starting structures in PBEsol, corrected for its size, and set against HSE06's band edges", "program": "VASP 6.6.1, with our DFT code for the band edges and the permittivity, and pydefect 0.10.1 for the correction", "known_error": "This sort of defect wasn't checked systematically, but donors' levels deeper than 0.1 eV were 0.4 eV from measured ones on average, and anion vacancies' 0.6 eV; formation energies were 0.5 eV off for Schottky and Frenkel pairs, nearly all in halides, and a like calculation of neutral oxygen vacancies was 0.8 eV off."}, "notes": ["At a charge of 0 or above, the vacancy's holes can bond the anions around it in many ways. So further starting structures brought those anions together, or moved one towards the empty site. The most promising new structures, if any, were also relaxed in r²SCAN, and count where it finds them clearly lower. A still lower one isn't ruled out.", "The remaining notes are on the crystal's structure and ground state.", "r²SCAN puts Cu's and Ag's filled d levels too high, so such a compound's gap is typically 0.6 to 1.1 eV too narrow, and can close."], "caution": "Some of these results are doubtful; see the notes after them.", "structure": {"cell": {"a": 5.661, "c": 10.972}, "sites": [["Cu", "2a", 0, 0, 0], ["Hg", "2b", 0, 0, 0.5], ["Hg", "2c", 0, 0.5, 0.25], ["Ga", "2d", 0, 0.5, 0.75], ["S", "8g", 0.2075, 0.2506, 0.8758]], "relaxed_in": "r²SCAN", "starting_structure": "a calculated one from the Alexandria database"}, "values": {"host_band_gap_eV": 0.98, "stable_charges": [0, -1, -2], "transition_levels": [{"charges": "0/-1", "above_valence_band_eV": 0.13, "below_conduction_band_eV": 0.85}, {"charges": "-1/-2", "above_valence_band_eV": 0.19, "below_conduction_band_eV": 0.79}], "formation_energy_with_fermi_level_at_valence_band_top_eV": {"+2": 1.8, "+1": 1.9, "0": 1.74, "-1": 1.87, "-2": 2.07}, "formation_energy_with_fermi_level_in_mid_gap_eV": 1.09, "growth_for_these_energies": {"favours_the_defect": "most", "chemical_potentials_from_elements_at_0_K_eV": {"Hg": -0.48}, "in_equilibrium_with": ["the phases into which the crystal would decompose, in its place", "elemental S", "solid HgS from the Materials Project"]}, "opposite_growth": {"chemical_potentials_from_elements_at_0_K_eV": {"Hg": 0.0}, "in_equilibrium_with": ["the phases into which the crystal would decompose, in its place", "elemental Hg"], "adds_to_formation_energy_eV": 0.48}, "unpaired_electrons": {"0": 0, "-1": 1, "-2": 0}}, "ground_state": {"method": "r²SCAN", "program": "our DFT code", "energy_above_hull_meV_per_atom": 17, "magnetic_order": "none"}, "notes_on_the_results": {"notes": ["Charges from +2 to −2 were calculated, in a supercell of 48 atoms whose images lie 10.5 Å apart. There, at one mean-value k-point, away from Γ, VASP relaxed 25 defect structures with PBEsol, and then, with r²SCAN, the best at each charge that the defect held. A relaxation stops, often at its first step in the second functional, once it is predicted to gain under 4 meV more in the first or 8 meV in the second, and that gain is counted. One that runs out of steps may have up to 50 meV left. The size correction (after Kumagai and Oba) uses a static permittivity of 16 to 21 by axis, from our DFT code's perturbation theory with r²SCAN. That functional gives this crystal a direct gap of only 0.18 eV, so the permittivity is a rough one, from a coarse k-mesh that avoids the points of high symmetry. Of two sites it is on the one that is lowest at a charge of −2, by 0.09 eV in PBEsol. Its other charges were started only there, and on another site its levels may differ.", "Aligned by the mean electrostatic potential, HSE06's valence-band top lies 0.58 eV below r²SCAN's, and its conduction-band bottom 0.21 eV above r²SCAN's, whose gap is 0.19 eV with the supercell's settings. These values leave out spin–orbit coupling, which narrows the ground state's gap by 0.04 eV. Unless it is said below, a deep level stays put while those edges move, so its depth changes by that edge's shift.", "No positive state was found to be stable in the gap (though the crossing (+2/0) lies only 0.03 eV inside the valence band). At a charge of −1 the hole has a wide orbital made of the band's own states, so that hole's energy is counted from the valence-band top, and moves with it from r²SCAN to HSE06.", "At a charge of −2, its 4 nearest S (at first 2.58 Å away) move about 0.15 Å inwards. At a charge of −1, with one unpaired electron and 53% of the atoms' spin on six Cu, its 4 nearest S (at first 2.58 Å away) move about 0.15 Å inwards. At a charge of 0, one S atom nearby moves 1.2 Å towards the site, and then has 1 S at 2.12 Å and 1 Ga at 2.41 Å, while one other S atom moves 0.8 Å towards the site.", "At a charge of +2 it or the atoms near it can rearrange, but the best such structure that was found misses being stable by 0.06 eV where it comes nearest: one S atom nearby moves 2.8 Å, into the empty site, and then has 2 S at 2.10 Å.", "These energies put the crystal 17 meV per atom above its competing phases of other formulas, which is within the functional's error, so it is taken as level with them, which narrows the chemical potentials' range or fixes them.", "The following capture's numbers are only for information, and aren't settled, since a carrier has a wide orbital, which so small a cell confines. At a charge of −1 the defect can capture an electron from the conduction-band bottom, which frees 0.79 eV. The atoms then move, by 0.8 amu^½ Å in mass-weighted distance, and give 0.10 eV to phonons, so the emission peaks at 0.69 eV. Of that relaxation, 0.09 eV is the correction for the cell's size, mostly for the ions' polarisation beyond it. The motion and its forces are only those within the cell. They relax too little within the cell for the phonons' energy to be told from noise, but by a classical estimate the band is 0.17 eV wide at half its height at 300 K. As it came, that energy is 23 meV, for a Huang–Rhys factor of 4.3, which is only for information. The two states' parabolas cross 1.2 eV up, which is the classical barrier to capture without light. Any error in HSE06's gap passes into these energies.", "At a charge of +1, where it isn't stable, the last carriers may be the band's own, which only so small a cell holds near the defect. The charge −1 is stable by only 0.03 eV, which is within this method's error, so it may not be stable at all. Only the nearest neighbours are listed, so longer bonds may be left out."]}, "run_times": {"this_property": ["Our DFT code, r²SCAN single point (8 atoms, 4×4×4 k-mesh): 7 s on 4 vCPUs (AMD EPYC).", "Our DFT code, HSE06 single point, 2 runs (8 atoms, 5×5×5 k-mesh): 52 to 75 s each on 16 vCPUs (AMD EPYC).", "Our DFT code, HSE06 single point with band energies (8 atoms, 5×5×5 k-mesh, bands at 3 k-points): 89 s on 16 vCPUs (AMD EPYC).", "Our DFT code, r²SCAN single point with band energies (8 atoms, 5×5×5 k-mesh, bands at 4 k-points): 8 s on 4 vCPUs (AMD EPYC).", "Our DFT code, r²SCAN DFPT permittivity and Born charges with their ground state (8 atoms, 4×4×4 k-mesh): 1.9 min on 16 vCPUs (AMD EPYC).", "Our DFT code, r²SCAN DFPT Γ-point phonons with their ground state (8 atoms, 4×4×4 k-mesh): 7.2 min on 16 vCPUs (AMD EPYC).", "pydefect, finite-size charge corrections, 25 runs: 2 to 3 s each on 4 vCPUs, summing to 59 s.", "Its runs, timed or not, include those on the perfect crystal, and any on an element, but not those behind its hull of competing phases."]}}